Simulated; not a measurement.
{"formula": "CaLaMo2O6", "space_group": "Pm", "property": "band gap", "method": {"name": "HSE06, without phonons or spin–orbit coupling", "program": "dft", "known_error": "In our one test on a magnet of a 4d or 5d metal HSE06's gap was about 2 eV wider than the measured one, and in 44 magnetic insulators of 3d metals it missed by 0.7 eV on average."}, "notes": ["Whether the gap is direct is judged in the zone of the magnetic cell, which is twice as large as the crystal's primitive cell and folds its bands.", "An atomic sphere holds only a third to three quarters of a 4d or 5d ion's spin.", "The remaining notes are on the crystal's structure and ground state.", "The gap in r²SCAN+U may be too narrow, but a U on Mo or W can also open a gap in a crystal that is really a metal.", "r²SCAN+U can choose the wrong magnetic order, or give one to a crystal that really has none.", "With a U, an order of the d orbitals can distort a crystal far more than it really does."], "caution": "Some of these results are doubtful; see the notes after them.", "values": {"band_gap_eV": 1.32, "gap_type": "indirect", "least_direct_gap_eV": 1.44, "sizes_of_the_largest_moments_within_atomic_spheres_μB": {"Mo": 1.58}}, "structure": {"cell": {"a": 5.556, "b": 8.093, "c": 5.689, "beta": 90.42}, "sites": [["Ca", "1a", 0, 0, 0], ["Ca", "1b", 0.4977, 0.5, 0.3966], ["La", "1a", 0.4814, 0, 0.4959], ["La", "1b", 0.9771, 0.5, 0.9053], ["Mo", "2c", 0.4853, 0.2493, 0.95], ["Mo", "2c", 0.9858, 0.2506, 0.4489], ["O", "1a", 0.5889, 0, 0.9151], ["O", "1a", 0.8933, 0, 0.4076], ["O", "1b", 0.0898, 0.5, 0.4852], ["O", "1b", 0.3922, 0.5, 0.9892], ["O", "2c", 0.1779, 0.1945, 0.7395], ["O", "2c", 0.2729, 0.2001, 0.2481], ["O", "2c", 0.693, 0.3013, 0.647], ["O", "2c", 0.7871, 0.3039, 0.1632]], "relaxed_in": "r²SCAN+U (U = 2.7 eV on Mo)", "starting_structure": "a guess, made by putting other elements into another crystal's structure, and relaxing or resizing it with learned potentials"}, "ground_state": {"method": "r²SCAN+U", "program": "dft", "energy_above_hull_meV_per_atom": 9, "band_gap_eV": 1.2, "magnetic_order": "antiferromagnetic"}, "notes_on_the_results": {"notes": ["HSE06 can hold up moments and open a false gap in a compound of a 4d or 5d metal that is really a metal, as many ruthenates and molybdates are.", "The remaining notes are on the crystal's structure and ground state.", "The crystal's relaxation began in space group Pmn2_1 with 20 atoms in the primitive cell, and didn't keep that symmetry."]}, "run_times": {"this_property": ["HSE06 single point with band energies, 2 runs (40 atoms, 3×3×3 k-mesh, bands at 10 k-points, spin-polarised): 4.1 to 4.5 min each on 32 vCPUs (Intel Xeon).", "PBEsol+U single point, 2 runs (40 atoms, 8 k-points, spin-polarised): 35 to 50 s each on 4 vCPUs (Intel Xeon).", "PBEsol+U search for the lowest filling of the orbitals (40 atoms, 8 k-points, spin-polarised, light settings): 4.1 min on 16 vCPUs (Intel Xeon).", "Together these used 5.8 vCPU-hours."]}}